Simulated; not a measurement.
{"formula": "Ba2PtZn3Ge4", "space_group": "P-4m2", "property": "plasma frequency and Fermi velocity", "method": {"name": "r²SCAN", "program": "The DFT code and BoltzTraP2 26.3.1", "known_error": "In our tests on 28 metals, its plasma frequencies missed the measured ones by 13% in the median and were mostly too high, most of all in the magnets Fe and FeSn, at 1.7 and 2.6 times the measured."}, "notes": ["BoltzTraP2 interpolated the bands from 1560 irreducible k-points. The sums over the Fermi surface are at 300 K, without spin–orbit coupling. The plasma frequency is Drude's, unscreened. All electrons are taken to have one mean free path λ, which isn't calculated. Correlations that make electrons heavier are left out."], "values": {"plasma_frequency_eV": 4.42, "rms_fermi_velocity_1e5_m_per_s": 7.12, "resistivity_times_mean_free_path_1e-16_ohm_m2": 19.3, "lowest_plasma_frequency_eV": 2.68, "highest_plasma_frequency_eV": 5.07, "resistivity_times_mean_free_path_along_best_axis_1e-16_ohm_m2": 14.6, "resistivity_times_mean_free_path_along_worst_axis_1e-16_ohm_m2": 54.3}, "structure": {"cell": {"a": 4.507, "c": 10.579}, "sites": [["Ba", "2g", 0, 0.5, 0.2485], ["Pt", "1a", 0, 0, 0], ["Zn", "1b", 0.5, 0.5, 0], ["Zn", "2g", 0, 0.5, 0.6285], ["Ge", "1c", 0.5, 0.5, 0.5], ["Ge", "1d", 0, 0, 0.5], ["Ge", "2g", 0, 0.5, 0.8802]], "relaxed_in": "r²SCAN", "starting_structure": "a calculated one from the Alexandria database"}, "ground_state": {"method": "r²SCAN", "program": "dft", "energy_above_hull_meV_per_atom": 73, "magnetic_order": "none"}, "notes_on_the_results": {"notes": ["The plasma frequency is 5.07 eV in the ab plane and 2.68 along c, with a root mean square of 4.42. On their own k-mesh, these sums have 0.32 states per eV and atom at the Fermi level.", "The resistivity times λ is 14.6 × 10⁻¹⁶ Ω m² in the ab plane and 54.3 along c, with a harmonic mean of 19.3."]}, "run_times": {"this_property": ["r²SCAN single point with band energies (10 atoms, 216 k-points, bands at 50 k-points): 35 s on 4 vCPUs (AMD EPYC).", "r²SCAN single point with band energies, 8 runs (10 atoms, 216 k-points): from 14 s (bands at 105 k-points) to 82 s (bands at 1,560 k-points) on 16 vCPUs (AMD EPYC), summing to 4.5 min.", "BoltzTraP2, band interpolation and Boltzmann transport, 5 runs (10 atoms, 6 bands): from 6 s (50 irreducible k-points) to 23 s (1,560 irreducible k-points) on 4 vCPUs (AMD EPYC), summing to 58 s.", "Together these used 77 vCPU-minutes."]}}